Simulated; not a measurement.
{"material": "perovskite SrTiO₃ with 1 Zr for Ti in 4 formula units, as a (110) film at −2% biaxial strain", "wanted": "its permittivity, soft modes and gap, as a capacitor's dielectric", "series": ["perovskite SrTiO₃ with 1 Zr for Ti in 4 formula units, as a (hkl) film at −2% biaxial strain: the film's plane changes", "perovskite SrTiO₃ with 1 Zr for Ti in 4 formula units, as a (110) film under biaxial strain: the strain changes", "perovskite SrTiO₃ with 1 M for Ti in 4 formula units, as a (110) film at −2% biaxial strain: M changes"], "method": "Plane-wave PAW DFT in VASP 6.6.1 (a patched build, r10), at 0 K and without spin, in a neutral periodic cell, Sr₄Ti₃ZrO₁₂. It has a cutoff of 600 eV, mostly the GW potentials, a correction for Pulay stress, and 16 k-points, moved a quarter of a step off Γ. The learned potential PET-MAD searched for distortions from 33 shaken starts, and PBEsol relaxed its lowest 2 minima and went on from the lowest. Each functional relaxed the atoms and the lattice itself, and went on downhill wherever a vibration at Γ was unstable, alone or with a strain, whose stiffness was taken from the learned potential. So only distortions with this cell's period were tried. The film is a bulk cell with no surfaces, which can stretch and shear out of its plane. Its strain is counted from the stress-free cell's lattice in the same functional, made cubic at its own volume, and is positive in tension. Force constants are by central differences: along all 57 directions in PBEsol, and along the soft and polar ones (15 in r²SCAN+rVV10 and 16 in the LDA) in the others, with PBEsol's between the rest. Optical permittivities and Born charges are by perturbation theory, which VASP doesn't have for meta-GGAs. So each permittivity that is labelled r²SCAN+rVV10 has that functional's structure and forces, but PBEsol's optical part and Born charges on that structure. For fields of 1 MV/cm, the atoms are relaxed at fixed strain under the field's forces on their zero-field Born charges, with the symmetry that the field leaves. Gaps are on a finer mesh through Γ. A hybrid's is for the r²SCAN+rVV10 structure, as PBEsol's gap there plus the hybrid's change from it on a coarse mesh. The dielectric-dependent hybrid is PBE0 with its share of exact exchange set to 1 over PBEsol's mean optical permittivity there.", "definitions": "Permittivities are relative and at fixed strain, for one domain with classical ions at 0 K, and have no part from moving walls, hopping defects or carriers. a, b and c are the conventional axes of the ideal perovskite structure, as this cell deforms them. Where it shears them, values along a, b and c are along the three perpendicular directions that lie nearest to them. A mean is a third of the trace. A numerical range is for every force constant being 0.1 eV/Å² stiffer or softer, and a permittivity is given as over a value where a direction that carries a dipole is too flat to resolve. The permittivity between two fields is the change in electric displacement over the change in field, each applied to the relaxed cell. An axis's soft mode is the lowest transverse vibration that gives at least a tenth of the ions' permittivity along it, or else the one that gives most. Where several give about a tenth, a slight change in the forces can change which that is. Even with no strain, a film's plane can split equal vibrations, and so their share. A negative frequency is an imaginary one. A polar distortion is one that allows a polarisation which the ions on their ideal sites wouldn't, and may be only a dopant's off-centring. Shifts are from the nearest ideal sites, less the anions' mean shift. Their polarisation has no part from the electrons, and includes that of the atoms that move around a dopant or vacancy, which isn't ferroelectricity. Space groups hold within 0.012 Å, and coordinations are Hoppe's effective ones. A cell's framework is the bonds of the cations on Ti's sites, up to 1.3 times each one's mean length. The cell counts as its phase while it keeps most of the ideal framework's bonds, gains few others, and keeps roughly its shape, so it may be tilted, distorted, or rebuilt around a dopant.", "known_errors": ["Against measurements, where the first method is judged by marks that were set beforehand. In these checks alone, a cell with any polar distortion counts as having a 1/ε of 0, since none of the measured crystals is ferroelectric.", "1/ε of titanates and KTaO₃ at room temperature, in r²SCAN+rVV10, PBEsol and the LDA: 5 values are off by a mean 46%, 61% and 32%, or with signs −43%, −61% and −12% (mark 20%). That misses. Scored again afterwards, with each polar cell's own permittivity: 5 values are off by a mean 36%, 42% and 32%, or with signs −33%, −41% and −12%.", "1/ε of rutile, titanates and BaZrO₃ under 50 K, in r²SCAN+rVV10, PBEsol and the LDA: 6 values are off by a mean 32%, 49% and 31%, or with signs −27%, −49% and −2.7% (mark 20%). That misses.", "1/ε between undoped oxides or their axes, in r²SCAN+rVV10, PBEsol and the LDA: 20 changes are off by 23%, 24% and 26% of their mean size (mark 50%); the sign is right in 20, 20 and 20 of 20 (mark 80%). That passes. Scored again afterwards, with each polar cell's own permittivity: 20 changes are off by 24%, 26% and 26% of their mean size; the sign is right in 20, 19 and 20 of 20.", "1/ε with doping or alloying, in rutile, perovskites and MgO, where Al in rutile has only a sign, in r²SCAN+rVV10, PBEsol and the LDA: 7 changes are off by 132%, 122% and 136% of their mean size (mark 50%); the sign is right in 8, 5 and 7 of 10 (mark 80%). That misses. Scored again afterwards, with each polar cell's own permittivity: 7 changes are off by 62%, 72% and 63% of their mean size; the sign is right in 8, 6 and 7 of 10.", "Whether a crystal, alloy or strained film is ferroelectric when cold, in r²SCAN+rVV10, PBEsol and the LDA: it's right in 17, 15 and 17 of 19 (mark 80%). That passes.", "Anatase's soft mode under strain, with no measurement on strained rutile, in r²SCAN+rVV10, PBEsol and the LDA: 3 changes are off by 113%, 121% and 62% of their mean size (mark 50%); the sign is right in 3, 3 and 3 of 3 (mark 100%). That misses.", "SrTiO₃'s permittivity between ±1 MV/cm at room temperature, from a fit that is probably extrapolated, and which of two directions in rutile a field lowers more, in r²SCAN+rVV10, PBEsol and the LDA: 1 value is off by 39%, 54% and 17%, or with signs 39%, 54% and 17% (mark 30%); the sign is right in 1, 1 and 1 of 1 (mark 100%). That misses.", "Undoped oxides' soft modes at room temperature, in r²SCAN+rVV10, PBEsol and the LDA: 11 values are off by a mean 17%, 27% and 15%, or with signs −14%, −27% and −9% (mark 15%). That misses.", "Lattice constants from rutile to RuO₂, IrO₂ and SnO₂, in r²SCAN+rVV10, PBEsol and the LDA: 6 changes are off by 10%, 17% and 16% of their mean size (mark 20%); the sign is right in 6, 6 and 6 of 6 (mark 100%). That passes.", "Undoped oxides' lattice constants at room temperature, in r²SCAN+rVV10, PBEsol and the LDA: 12 values are off by a mean 0.2%, 0.3% and 1.2%, or with signs −0.2%, −0.3% and −1.2% (mark 0.5%). That passes.", "Undoped oxides' optical permittivity, which for the first method is PBEsol's on its structure, in r²SCAN+rVV10, PBEsol and the LDA: 7 values are off by a mean 15%, 16% and 15%, or with signs 15%, 16% and 15% (mark 10%). That misses.", "Undoped oxides' gaps, mostly optical ones, in HSE06, the dielectric-dependent hybrid, r²SCAN+rVV10, PBEsol and the LDA: 18 values are off by a mean 8%, 6%, 29%, 42% and 40%, or with signs −2.6%, 3.0%, −29%, −42% and −40% (mark 10%); 11 changes are off by 38%, 20%, 38%, 48% and 43% of their mean size (mark 50%); the sign is right in 10, 11, 10, 9 and 10 of 11 (mark 80%). That passes.", "Undoped SrTiO₃ is slightly ferroelectric here in r²SCAN+rVV10 and PBEsol, but not in the LDA, so a change that undoes this can raise its permittivity. The real crystal isn't polar even when cold, because of its ions' quantum motion, which is left out here.", "A ferroelectric cell's permittivity is that of one frozen domain. So a dopant or strain that makes it more polar can lower it here, and yet raise it at room temperature, by bringing the Curie point nearer. No such permittivity has a check against measurements.", "A finer k-mesh moved a soft mode's force constant by up to 0.1 eV/Å² in rutile, anatase and SrTiO₃, which is about 3% of a permittivity of 100, and 30% of one of 1,000. Equivalent axes can differ by as much. Four cases were repeated whole on finer meshes, which moved their gaps by under 1%.", "In the first 63 repeats in Quantum ESPRESSO, with other potentials, PBEsol's 1/ε differed by a median 3%. Soft crystals differed more: KTaO₃'s permittivity was about 330 here and 2,500 there, and BaO's 109 and 75.", "A doped cell is one arrangement, and not an average over them. So the arrangement, and the cell's shape, can decide the sign of a change, and of a trend with the share.", "The learned potential slightly favours polar forms. Of the first 135 cells that were searched again from another seed, two ended lower, by 1 and 4 meV per formula unit. "], "doubts": ["Some of these results are doubtful; see the notes after them."], "static_permittivity_normal_to_the_film": {"r²SCAN+rVV10": 64.9, "PBEsol": 66.2, "LDA": 92.3}, "static_permittivity_along_a_b_c": {"r²SCAN+rVV10": [81.8, 83.2, 243], "PBEsol": [80.8, 87.4, 178], "LDA": [133, 113, 199]}, "mean_static_permittivity": {"r²SCAN+rVV10": 136, "PBEsol": 116, "LDA": 148}, "principal_static_permittivities": {"r²SCAN+rVV10": [64.6, 94.6, 249], "PBEsol": [65.3, 94.1, 187], "LDA": [90.8, 125, 229]}, "optical_permittivity_along_a_b_c": {"PBEsol on the r²SCAN+rVV10 structure": [5.63, 5.62, 5.75], "PBEsol": [5.62, 5.6, 5.71], "LDA": [5.73, 5.71, 5.79]}, "normal to the film": {"static_permittivity's_numerical_range": {"r²SCAN+rVV10": [62.9, 67.2], "PBEsol": [63.8, 69.6], "LDA": [88.2, 97.1]}, "permittivity_between_fields_of_±1_MV_per_cm": {"r²SCAN+rVV10": 218, "PBEsol": 75.1, "LDA": 198}, "polarisation_gained_in_each_field_uC_per_cm2": {"r²SCAN+rVV10": [33.44, 5.07], "PBEsol": [7.8, 5.32], "LDA": [28.59, 6.22]}, "energy_stored_in_each_field_J_per_cm3": {"r²SCAN+rVV10": [2.37, 2.46], "PBEsol": [4.45, 2.59], "LDA": [3.0, 2.89]}}, "soft_mode_along_a_b_c_per_cm": {"r²SCAN+rVV10": [135, 135, 69], "PBEsol": [132, 51, 78], "LDA": [72, 72, 72]}, "its_share_of_the_ions'_permittivity": {"r²SCAN+rVV10": [0.27, 0.11, 0.88], "PBEsol": [0.15, 0.1, 0.75], "LDA": [0.25, 0.14, 0.74]}, "the_cell's_lowest_and_highest_optical_vibration_per_cm": {"PBEsol": [51, 850]}, "gap_eV": {"r²SCAN+rVV10": 2.78, "PBEsol": 2.42, "LDA": 2.28, "HSE06": 3.93, "dielectric-dependent hybrid": 4.0}, "dielectric-dependent_hybrid's_share_of_exact_exchange": 0.177, "space_group": {"r²SCAN+rVV10": "P1, with a polar distortion", "PBEsol": "P1, with a polar distortion", "LDA": "P1, with a polar distortion"}, "a_b_c_A": {"r²SCAN+rVV10": [3.95, 3.939, 3.874], "PBEsol": [3.948, 3.929, 3.868], "LDA": [3.913, 3.89, 3.83]}, "angles_deg": {"r²SCAN+rVV10": [89.9, 89.9, 88.0], "PBEsol": [89.9, 89.9, 88.0], "LDA": [89.9, 89.9, 87.9]}, "volume_per_formula_unit_A3": {"r²SCAN+rVV10": 60.23, "PBEsol": 59.97, "LDA": 58.25}, "mean_polar_shift_of_Ti_along_a_b_c_A": {"r²SCAN+rVV10": [-0.057, -0.06, 0.013], "PBEsol": [-0.062, -0.064, 0.024], "LDA": [-0.04, -0.048, 0.003]}, "polarisation_of_the_ions'_shifts_by_formal_charges_uC_per_cm2": {"r²SCAN+rVV10": 9.4, "PBEsol": 10.4, "LDA": 7.2}, "mean_angle_at_the_anions_that_join_octahedra_deg": {"r²SCAN+rVV10": 165.0, "PBEsol": 164.0, "LDA": 163.5}, "as_a_film": {"normal_along_a_b_c": [0.71, 0.71, 0.0], "mean_stress_in_the_plane_GPa": {"r²SCAN+rVV10": -7.2, "PBEsol": -6.6, "LDA": -7.2}, "energy_over_the_stress-free_cell_meV_per_formula_unit": {"r²SCAN+rVV10": 64.1, "PBEsol": 57.0, "LDA": 62.3}}, "what_explains_them_in_r²SCAN+rVV10": {"by_element": {"Sr": {"mean_bond_A": 2.697, "shortest_bond_A": 2.501, "coordination": 10.3, "largest_shift_A": 0.1, "mean_PBEsol_born_charge_along_a_b_c_e": [2.56, 2.52, 2.52]}, "Zr": {"mean_bond_A": 2.051, "shortest_bond_A": 2.03, "coordination": 6.0, "largest_shift_A": 0.02, "mean_PBEsol_born_charge_along_a_b_c_e": [6.48, 6.56, 6.66]}, "Ti": {"mean_bond_A": 1.94, "shortest_bond_A": 1.883, "coordination": 5.8, "largest_shift_A": 0.11, "mean_PBEsol_born_charge_along_a_b_c_e": [6.53, 6.49, 6.93]}, "O": {"largest_shift_A": 0.35, "mean_PBEsol_born_charge_along_a_b_c_e": [-3.03, -3.01, -3.13]}}, "framework's_bonds": {"ideal": 24, "lost": 0, "new": 0}, "valence_edge": {"over_the_mean_potential_at_the_oxygen_cores_eV": 121.97, "elements'_shares": {"O": 0.96}}, "conduction_edge": {"over_the_mean_potential_at_the_oxygen_cores_eV": 124.75, "elements'_shares": {"Ti": 0.89, "O": 0.07}}}, "changes": {"from": "perovskite SrTiO₃ with 1 Zr for Ti in 4 formula units, as a (110) film at 0% biaxial strain", "1000 over the static permittivity normal to the film": {"r²SCAN+rVV10": 3.3, "PBEsol": 2.1, "LDA": 3.3, "methods_agree_on_the_sign": "yes"}, "1000 over the mean static permittivity": {"r²SCAN+rVV10": -5.1, "PBEsol": -4.8, "LDA": -2.7, "methods_agree_on_the_sign": "yes"}, "the permittivity between fields of ±1 MV/cm normal to the film": {"r²SCAN+rVV10": -7.0, "PBEsol": -173.9, "LDA": -20.0, "methods_agree_on_the_sign": "yes"}, "the gap, in eV": {"r²SCAN+rVV10": 0.07, "PBEsol": 0.03, "LDA": 0.06, "HSE06": 0.08, "dielectric-dependent hybrid": 0.06, "methods_agree_on_the_sign": "yes"}}, "r²SCAN+rVV10_structure": {"cell_A": [[4.024, 4.003, 0.01], [3.874, -3.874, 0.0], [0.0, 0.0, -7.748]], "fractional_positions": {"Sr": "0.0023 0.0056 0.4914; 0.9917 0.9959 0.0099; 0.4953 0.5055 0.4920; 0.4985 0.4937 0.0050", "Zr": "0.9997 0.5004 0.7496", "Ti": "0.9838 0.5006 0.2520; 0.4989 0.0000 0.7477; 0.4849 0.0002 0.2466", "O": "0.0531 0.4868 0.4905; 0.9592 0.5119 0.0098; 0.2267 0.2073 0.7787; 0.4600 0.0070 0.4986; 0.2567 0.2494 0.2246; 0.5459 0.9926 0.0029; 0.2948 0.7213 0.7659; 0.2533 0.7526 0.2334; 0.7082 0.2790 0.7334; 0.7768 0.7931 0.7239; 0.7565 0.2487 0.2672; 0.7538 0.7484 0.2768"}}, "notes_on_the_results": {"doubts": ["The dopants have one of several orientations to the film, the same at every strain. In the stress-free cell, PBEsol's permittivity is 104 normal to this plane, and 77.7 to 114 over the planes that are equivalent without dopants or distortions.", "In r²SCAN+rVV10 and the LDA a field of 1 MV/cm seems to switch the cell to another polarisation or form, which may even lie slightly lower, so the permittivity between the fields includes that jump, and may not be reversible.", "In r²SCAN+rVV10, PBEsol and the LDA the cell is polar, so its permittivity may be a frozen ferroelectric's, and far from that at room temperature."]}, "run_times": ["a search with the learned potential PET-MAD, 2 runs (20 atoms): 74 to 127 s each on 16 vCPUs (AMD EPYC).", "PBEsol relaxation in VASP, 7 runs (20 atoms): 199 to 1,094 s each on 16 vCPUs (AMD EPYC, Intel Xeon).", "PBEsol forces on displaced atoms in VASP, 14 runs (20 atoms): 703 to 1,348 s each on 16 vCPUs (AMD EPYC, Intel Xeon).", "r²SCAN+rVV10 relaxation in VASP, 3 runs (20 atoms): 570 to 1,253 s each on 16 vCPUs (AMD EPYC, Intel Xeon).", "PBEsol permittivity and Born charges by perturbation theory in VASP, 3 runs (20 atoms): 521 to 682 s each on 16 vCPUs (AMD EPYC, Intel Xeon).", "r²SCAN+rVV10 forces on displaced atoms in VASP, 15 runs (20 atoms): 447 to 988 s each on 16 vCPUs (AMD EPYC, Intel Xeon).", "r²SCAN+rVV10 relaxation under constant forces in VASP, 6 runs (20 atoms): 302 to 1,316 s each on 16 vCPUs (AMD EPYC, Intel Xeon).", "r²SCAN+rVV10 levels on a fine mesh in VASP (20 atoms): 474 s on 16 vCPUs (AMD EPYC).", "PBEsol relaxation under constant forces in VASP, 2 runs (20 atoms): 204 to 464 s each on 16 vCPUs (AMD EPYC, Intel Xeon).", "PBEsol levels on a fine mesh in VASP, 3 runs (20 atoms): 173 to 244 s each on 16 vCPUs (AMD EPYC).", "LDA relaxation in VASP, 2 runs (20 atoms): 212 to 567 s each on 16 vCPUs (AMD EPYC, Intel Xeon).", "LDA forces on displaced atoms in VASP, 6 runs (20 atoms): 309 to 748 s each on 16 vCPUs (AMD EPYC, Intel Xeon).", "LDA permittivity and Born charges by perturbation theory in VASP (20 atoms): 520 s on 16 vCPUs (Intel Xeon).", "LDA relaxation under constant forces in VASP, 2 runs (20 atoms): 247 to 759 s each on 16 vCPUs (AMD EPYC).", "LDA levels on a fine mesh in VASP (20 atoms): 239 s on 16 vCPUs (AMD EPYC).", "HSE06 single point in VASP, 2 runs (20 atoms): 293 to 494 s each on 32 vCPUs (AMD EPYC, Intel Xeon).", "dielectric-dependent hybrid single point in VASP (20 atoms): 313 s on 32 vCPUs (Intel Xeon)."]}